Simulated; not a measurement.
{"series": "Light impurities in IrSi, between the sites", "what_changes": "the guest", "about": "These values are gathered from the members' own records, and the series may have further members that aren't given here. A pair of members is compared in the methods that have both. The methods disagree on it if two put it in opposite orders, each by more than any stated margin, and it's otherwise too close to tell if one is within that margin. Signs are counted likewise. A percentage is null where the mean size is within the margin. Agreement between methods doesn't show that they're right.", "quantities": [{"quantity": "the static solution energy from the guest's element, in eV", "methods_and_checks": ["Calculated in VASP, in an ideal crystal, at r²SCAN's structures, which began from learned potentials' searches. The other methods are single points. We found no sound measurement for this sort of guest and host, so these values are unchecked."], "members": [{"member": "H", "note": "The guest's element is taken as H₂ gas.", "r²SCAN": 0.61, "r²SCAN+rVV10": 0.59, "PBEsol": 0.44, "RPBE": 0.72}, {"member": "He", "note": "The guest's element is taken as He gas.", "r²SCAN": 3.47, "r²SCAN+rVV10": 3.45, "PBEsol": 3.23, "RPBE": 3.46}, {"member": "C", "note": "The guest's element is taken as diamond, which is not its standard state.", "r²SCAN": 2.52, "r²SCAN+rVV10": 2.57, "PBEsol": 2.59, "RPBE": 2.35}, {"member": "N", "note": "The guest's element is taken as N₂ gas.", "r²SCAN": 1.76, "r²SCAN+rVV10": 1.67, "PBEsol": 1.65, "RPBE": 2.11}, {"member": "O", "note": "The guest's element is taken as O₂ gas.", "r²SCAN": 0.09, "r²SCAN+rVV10": 0.04, "PBEsol": 0.1, "RPBE": 0.51}, {"member": "F", "note": "The guest's element is taken as F₂ gas.", "r²SCAN": 0.46, "r²SCAN+rVV10": 0.46, "PBEsol": 0.71, "RPBE": 0.9}, {"member": "P", "note": "The guest's element is taken as P₂ gas, which is not its standard state. In its lowest form the guest has taken a host atom's site, and pushed that atom out. In the lowest interstitial at least one of the host's atoms has left its own site, which may take a high barrier. The values assume that such an atom stays near, though it may go off altogether and leave the guest with a vacancy. By the quicker settings, the guest in the undisturbed crystal lies about 0.9 eV higher, and would have a higher solution energy, a stronger binding to vacancies and perhaps a lower barrier, by up to that much. Its own record lists a doubt.", "r²SCAN+rVV10": 0.86, "PBEsol": 0.95, "RPBE": 1.31}, {"member": "S", "note": "The guest's element is taken as S₂ gas, which is not its standard state.", "r²SCAN": 2.27, "r²SCAN+rVV10": 2.18, "PBEsol": 2.08, "RPBE": 2.42}, {"member": "Cl", "note": "The guest's element is taken as Cl₂ gas. Its own record lists a doubt.", "r²SCAN": 4.76, "r²SCAN+rVV10": 4.7, "PBEsol": 4.58, "RPBE": 4.93}, {"member": "Ar", "note": "The guest's element is taken as Ar gas. Its own record lists a doubt.", "r²SCAN": 8.05, "r²SCAN+rVV10": 8.08, "PBEsol": 8.02, "RPBE": 8.05}, {"member": "Br", "note": "The guest's element is taken as Br₂ gas, which is not its standard state. In its lowest form the guest has taken a host atom's site, and pushed that atom out. In the lowest interstitial at least one of the host's atoms has left its own site, which may take a high barrier. The values assume that such an atom stays near, though it may go off altogether and leave the guest with a vacancy. Its own record lists a doubt.", "r²SCAN": 5.82, "r²SCAN+rVV10": 5.73, "PBEsol": 5.58, "RPBE": 5.76}, {"member": "I", "note": "The guest's element is taken as I₂ gas, which is not its standard state. In its lowest form the guest has taken a host atom's site, and pushed that atom out. In the lowest interstitial at least one of the host's atoms has left its own site, which may take a high barrier. The values assume that such an atom stays near, though it may go off altogether and leave the guest with a vacancy. Its own record lists a doubt.", "r²SCAN": 5.84, "r²SCAN+rVV10": 5.69, "PBEsol": 5.68, "RPBE": 5.9}]}, {"quantity": "the static migration barrier in the easiest direction, in eV", "methods_and_checks": [{"for": ["H"], "about": "Calculated in VASP, in an ideal crystal, at r²SCAN's structures, which began from learned potentials' searches. The other methods are single points. A check against measurements of hydrogen in compounds had too few cases for a verdict."}, {"for": ["He", "F", "P", "S", "Cl", "Ar", "Br", "I"], "about": "Calculated in VASP, in an ideal crystal, at r²SCAN's structures, which began from learned potentials' searches. The other methods are single points. We found no sound measurement for this sort of guest and host, so these values are unchecked."}, {"for": ["C", "N", "O"], "about": "Calculated in VASP, in an ideal crystal, at r²SCAN's structures, which began from learned potentials' searches. The other methods are single points. A check against measurements of B, C, N or O in compounds had too few cases for a verdict."}], "members": [{"member": "H", "r²SCAN": 0.39, "r²SCAN+rVV10": 0.41, "PBEsol": 0.43, "RPBE": 0.39}, {"member": "He", "note": "With vacancies in equilibrium, r²SCAN has at most about 10^-1 of the guests as interstitials at 400 °C. Its own record lists a doubt.", "r²SCAN": 1.03, "r²SCAN+rVV10": 1.08, "PBEsol": 1.07, "RPBE": 0.93}, {"member": "C", "r²SCAN": 1.6, "r²SCAN+rVV10": 1.6, "PBEsol": 1.46, "RPBE": 1.42}, {"member": "N", "r²SCAN": 1.23, "r²SCAN+rVV10": 1.23, "PBEsol": 1.12, "RPBE": 1.12}, {"member": "O", "note": "With vacancies in equilibrium, r²SCAN has at most about 10^-4 of the guests as interstitials at 400 °C. Its own record lists a doubt.", "r²SCAN": 0.33, "r²SCAN+rVV10": 0.29, "PBEsol": 0.17, "RPBE": 0.26}, {"member": "F", "note": "With vacancies in equilibrium, r²SCAN has at most about 10^-4 of the guests as interstitials at 400 °C. Its own record lists a doubt.", "r²SCAN": 0.51, "r²SCAN+rVV10": 0.47, "PBEsol": 0.41, "RPBE": 0.5}, {"member": "P", "note": "In its lowest form the guest has taken a host atom's site, and pushed that atom out. In the lowest interstitial at least one of the host's atoms has left its own site, which may take a high barrier. The values assume that such an atom stays near, though it may go off altogether and leave the guest with a vacancy. By the quicker settings, the guest in the undisturbed crystal lies about 0.9 eV higher, and would have a higher solution energy, a stronger binding to vacancies and perhaps a lower barrier, by up to that much. With vacancies in equilibrium, r²SCAN has at most about 10^-12 of the guests as interstitials at 400 °C. Its own record lists a doubt.", "r²SCAN": 1.33, "r²SCAN+rVV10": 1.34, "PBEsol": 1.12, "RPBE": 1.1}, {"member": "S", "note": "With vacancies in equilibrium, r²SCAN has at most about 10^-8 of the guests as interstitials at 400 °C. Its own record lists a doubt.", "r²SCAN": 1.89, "r²SCAN+rVV10": 1.86, "PBEsol": 1.67, "RPBE": 1.64}, {"member": "Cl", "note": "With vacancies in equilibrium, r²SCAN has at most about 10^-11 of the guests as interstitials at 400 °C. Its own record lists a doubt.", "r²SCAN": 1.13, "r²SCAN+rVV10": 1.09, "PBEsol": 0.91, "RPBE": 0.94}, {"member": "Ar", "note": "With vacancies in equilibrium, r²SCAN has at most about 10^-2 of the guests as interstitials at 400 °C. Its own record lists a doubt.", "r²SCAN": 2.39, "r²SCAN+rVV10": 2.31, "PBEsol": 1.97, "RPBE": 2.16}, {"member": "Br", "note": "In its lowest form the guest has taken a host atom's site, and pushed that atom out. In the lowest interstitial at least one of the host's atoms has left its own site, which may take a high barrier. The values assume that such an atom stays near, though it may go off altogether and leave the guest with a vacancy. With vacancies in equilibrium, r²SCAN has at most about 10^-13 of the guests as interstitials at 400 °C. Its own record lists a doubt.", "r²SCAN": 1.53, "r²SCAN+rVV10": 1.54, "PBEsol": 1.32, "RPBE": 1.34}, {"member": "I", "note": "In its lowest form the guest has taken a host atom's site, and pushed that atom out. In the lowest interstitial at least one of the host's atoms has left its own site, which may take a high barrier. The values assume that such an atom stays near, though it may go off altogether and leave the guest with a vacancy. With vacancies in equilibrium, r²SCAN has at most about 10^-13 of the guests as interstitials at 400 °C. Its own record lists a doubt.", "r²SCAN": 3.03, "r²SCAN+rVV10": 3.08, "PBEsol": 2.58, "RPBE": 2.52}], "agreement": {"margin": 0.03, "all methods": {"on_each_member's_sign": {"agree": 12, "disagree": 0}, "on_each_pair's_order": {"agree": 63, "disagree": 1}}, "r²SCAN+rVV10 against r²SCAN": {"on_each_member's_sign": {"agree": 12, "disagree": 0}, "on_each_pair's_order": {"agree": 65, "disagree": 0, "too_close_to_tell": 1}, "mean_difference": -0.0075, "mean_absolute_difference_as_percent_of_the_mean_size": 2.3, "mean_absolute_difference_in_changes_between_members_as_percent_of_their_mean_size": 4.9}, "PBEsol against r²SCAN": {"on_each_member's_sign": {"agree": 12, "disagree": 0}, "on_each_pair's_order": {"agree": 63, "disagree": 1}, "mean_difference": -0.18, "mean_absolute_difference_as_percent_of_the_mean_size": 14.2, "mean_absolute_difference_in_changes_between_members_as_percent_of_their_mean_size": 18.2}, "RPBE against r²SCAN": {"on_each_member's_sign": {"agree": 12, "disagree": 0}, "on_each_pair's_order": {"agree": 64, "disagree": 0}, "mean_difference": -0.172, "mean_absolute_difference_as_percent_of_the_mean_size": 12.6, "mean_absolute_difference_in_changes_between_members_as_percent_of_their_mean_size": 15.9}}}, {"quantity": "log₁₀ of a lone interstitial's diffusivity in m²/s, in the fastest direction at 400 °C, by transition-state theory with the guest's own vibrations", "methods_and_checks": [{"for": ["H"], "about": "Calculated in VASP, in an ideal crystal, at r²SCAN's structures, which began from learned potentials' searches. The other methods are single points. A check against measurements of hydrogen in compounds had too few cases for a verdict."}, {"for": ["He", "F", "P", "S", "Cl", "Ar", "Br", "I"], "about": "Calculated in VASP, in an ideal crystal, at r²SCAN's structures, which began from learned potentials' searches. The other methods are single points. We found no sound measurement for this sort of guest and host, so these values are unchecked."}, {"for": ["C", "N", "O"], "about": "Calculated in VASP, in an ideal crystal, at r²SCAN's structures, which began from learned potentials' searches. The other methods are single points. A check against measurements of B, C, N or O in compounds had too few cases for a verdict."}], "members": [{"member": "H", "r²SCAN": -9.6, "r²SCAN+rVV10": -9.7, "RPBE": -9.6}, {"member": "He", "note": "With vacancies in equilibrium, r²SCAN has at most about 10^-1 of the guests as interstitials at 400 °C. Its own record lists a doubt.", "r²SCAN": -13.3, "r²SCAN+rVV10": -13.7, "PBEsol": -13.7, "RPBE": -12.6}, {"member": "C", "r²SCAN": -17.7, "r²SCAN+rVV10": -17.8, "PBEsol": -17.0, "RPBE": -16.4}, {"member": "N", "r²SCAN": -15.4, "r²SCAN+rVV10": -15.4, "PBEsol": -14.6, "RPBE": -14.6}, {"member": "O", "note": "With vacancies in equilibrium, r²SCAN has at most about 10^-4 of the guests as interstitials at 400 °C. Its own record lists a doubt.", "r²SCAN": -9.3, "r²SCAN+rVV10": -9.1, "PBEsol": -8.0, "RPBE": -8.8}, {"member": "F", "note": "With vacancies in equilibrium, r²SCAN has at most about 10^-4 of the guests as interstitials at 400 °C. Its own record lists a doubt.", "r²SCAN": -11.1, "r²SCAN+rVV10": -10.9, "PBEsol": -10.3, "RPBE": -11.0}, {"member": "P", "note": "In its lowest form the guest has taken a host atom's site, and pushed that atom out. In the lowest interstitial at least one of the host's atoms has left its own site, which may take a high barrier. The values assume that such an atom stays near, though it may go off altogether and leave the guest with a vacancy. By the quicker settings, the guest in the undisturbed crystal lies about 0.9 eV higher, and would have a higher solution energy, a stronger binding to vacancies and perhaps a lower barrier, by up to that much. With vacancies in equilibrium, r²SCAN has at most about 10^-12 of the guests as interstitials at 400 °C. Its own record lists a doubt.", "r²SCAN": -16.8, "r²SCAN+rVV10": -17.0, "PBEsol": -15.4, "RPBE": -15.1}, {"member": "S", "note": "With vacancies in equilibrium, r²SCAN has at most about 10^-8 of the guests as interstitials at 400 °C. Its own record lists a doubt.", "r²SCAN": -19.8, "r²SCAN+rVV10": -19.6, "PBEsol": -18.2, "RPBE": -17.9}, {"member": "Cl", "note": "With vacancies in equilibrium, r²SCAN has at most about 10^-11 of the guests as interstitials at 400 °C. Its own record lists a doubt.", "r²SCAN": -14.9, "r²SCAN+rVV10": -14.8, "PBEsol": -13.7, "RPBE": -13.9}, {"member": "Ar", "note": "With vacancies in equilibrium, r²SCAN has at most about 10^-2 of the guests as interstitials at 400 °C. Its own record lists a doubt.", "r²SCAN": -25.1, "r²SCAN+rVV10": -24.5, "PBEsol": -22.0, "RPBE": -23.4}, {"member": "Br", "note": "In its lowest form the guest has taken a host atom's site, and pushed that atom out. In the lowest interstitial at least one of the host's atoms has left its own site, which may take a high barrier. The values assume that such an atom stays near, though it may go off altogether and leave the guest with a vacancy. With vacancies in equilibrium, r²SCAN has at most about 10^-13 of the guests as interstitials at 400 °C. Its own record lists a doubt.", "r²SCAN": -18.7, "r²SCAN+rVV10": -18.7, "PBEsol": -16.9, "RPBE": -17.1}, {"member": "I", "note": "In its lowest form the guest has taken a host atom's site, and pushed that atom out. In the lowest interstitial at least one of the host's atoms has left its own site, which may take a high barrier. The values assume that such an atom stays near, though it may go off altogether and leave the guest with a vacancy. With vacancies in equilibrium, r²SCAN has at most about 10^-13 of the guests as interstitials at 400 °C. Its own record lists a doubt.", "r²SCAN": -29.4, "r²SCAN+rVV10": -29.7, "PBEsol": -26.1, "RPBE": -25.8}]}]}